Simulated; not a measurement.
{"material": "R-3c InF₃(01-12) on Pca2₁ ZrO₂(210)", "family": "junctions of semiconductors and insulators", "design": {"substrate": "ZrO2 Pca2_1", "film": "InF3", "fit": 1}, "method": "One abrupt interface between two stoichiometric slabs in vacuum, at 0 K, with the film strained to the substrate. Indices are on the axes of each space group's standard setting. Each crystal was relaxed beforehand in r²SCAN+rVV10 in VASP. The learned potential PET-MAD ranked its faces and endings, and with D3 chose the arrangement, and but for magnetic metals and some other magnets set the film's thinning and inner displacements and each slab's far face, which DFT holds as they are. r²SCAN+rVV10 in our DFT code (PAW, 480 eV, dipole correction) relaxed up to 6 Å on each side of the interface, and the same atoms of each slab alone, for up to three pairs of endings. The values are those of the pair with the highest work of separation less the cost of its two cuts, which is the potential's less what the bare slabs gain in DFT. Band edges are those of the unstrained bulk crystals in HSE06, plus any spin–orbit shift from r²SCAN in VASP, lined up by the atoms' potentials in each slab's middle, and followed to the interface along any field there.", "check_against_measurements": {"summary": "The valence offsets were compared with published measurements on 103 pairs, whatever face was measured, and the conduction offsets on 40, many of them derived from measured gaps. They were 0.91 and 0.93 eV off (root mean square). Half of the valence offsets were within 0.38 eV, but 19 missed by over 1 eV, and the worst by 3.9 eV. Sorted afterwards, those with a face that is said to be made neutral by a partly filled plane, or with a warning of a field, did no better than predicting no change, and those with a gap of over 6 eV were about 1.2 eV off. The work and the dipole are unchecked. About a fifth of the library was added after this comparison: most of its magnets, ordered alloys and semimetals, every crystal of over 24 atoms, and those with Pr, Nd or a noble gas.", "properties": {"valence offset": {"bar": "missed, with a mean error in a change of 0.92 eV, against a bar of 0.35 and 1.76 for predicting no change", "least_change_taken_as_resolved": "0.95 eV"}, "conduction offset": {"bar": "missed, with a mean error in a change of 0.70 eV, against a bar of 0.35 and 1.42 for predicting no change", "least_change_taken_as_resolved": "0.95 eV"}}}, "known_limit": "Our DFT code often warns that a k-mesh, which is shifted off Γ, lacks the crystal's symmetry. For 107 bulk crystals with that warning, the HSE06 gaps were within 0.1 eV of VASP's. Its effect on the slabs is untested.", "warnings": ["Nothing tests how far the two crystals would react in time, or whether this interface could be grown. Other faces, endings or oxygen contents can give very different values."], "caution": "Some of these results are doubtful; see the notes after them.", "substrate": {"formula": "ZrO2", "space_group": "Pca2_1", "lattice_lengths_A": [5.272, 5.064, 5.085], "face": "(210)", "cells_in_the_ending": 1, "outer_planes_before_relaxing": "ZrO, ZrO at 0.3 Å, O₃ at 0.7 Å, O₂ at 1.1 Å", "on_the_relaxed_bare_face": "each element's outermost atom lies at a depth of 0.0 Å for O and 0.7 Å for Zr", "hse06_gap_eV": 5.5, "r2scan_rvv10_gap_without_spin_orbit_coupling_eV": 4.39, "spin_orbit_coupling_included": true, "bare_ionisation_energy_eV": 7.57, "bare_electron_affinity_eV": 2.07}, "film": {"formula": "InF3", "space_group": "R-3c", "lattice_lengths_A": [5.083, 5.083, 14.821], "face": "(01-12)", "cells_in_the_ending": 1, "outer_planes_before_relaxing": "F, F₂ at 1.3 Å, In₂ at 1.9 Å, F₂ at 2.5 Å (the cut goes through a plane of F₂, and leaves it partly filled, with F)", "on_the_relaxed_bare_face": "each element's outermost atom lies at a depth of 0.0 Å for F and 1.3 Å for In", "note": "The lattice lengths are the unstrained crystal's, and the bare levels the strained film's.", "hse06_gap_eV": 6.44, "r2scan_rvv10_gap_without_spin_orbit_coupling_eV": 5.04, "spin_orbit_coupling_included": true, "bare_ionisation_energy_eV": 10.67, "bare_electron_affinity_eV": 4.24}, "fit": "2 cells of InF₃(01-12) on 1 of ZrO₂(210), with [2-1-10] along [001], in 58.1 Å² and 176 atoms; the film is strained by +0.1% and −0.6% in the plane and +0.0% along its normal", "values": {"valence_offset_eV": -2.93, "conduction_offset_eV": -2.0, "work_of_separation_J_per_m2": 1.42, "shortest_distance_across_A": 2.06, "interface_dipole_eV": 0.18, "alignment": "staggered (type II), with the lower conduction edge in InF₃ and the higher valence edge in ZrO₂"}, "standard_errors": {}, "definitions": {"valence_offset_eV": "The film's valence edge less the substrate's.", "conduction_offset_eV": "The film's conduction edge less the substrate's.", "work_of_separation_J_per_m2": "The energy to part the interface into two relaxed slabs, with the film still strained.", "shortest_distance_across_A": "The shortest distance between an atom of the substrate and one of the film.", "interface_dipole_eV": "How far joining raises the film's levels against the substrate's, from where a common vacuum level puts them."}, "search": ["the learned potential PET-MAD, with D3's dispersion, relaxed 32 placings, and has a work of separation of 1.53 J/m² for this one", "ZrO₂ ends, before relaxing and in one cell of its face, in ZrO, ZrO at 0.3 Å, O₃ at 0.7 Å, O₂ at 1.1 Å", "InF₃ ends, before relaxing and in one cell of its face, in F, F₂ at 1.3 Å, In₂ at 1.9 Å, F₂ at 2.5 Å (the cut goes through a plane of F₂, and leaves it partly filled, with F)"], "other_endings": [], "bonding": "shortest distance across 2.06 Å (F–Zr, the film's atom first); contacts within 1.17 times their covalent radii and 0.7 Å of both atoms' shortest: F–Zr 5.2 per nm² at 2.06–2.38 Å, In–O 3.4 per nm² at 2.09–2.10 Å", "structure": {"cell_A": [[5.085, 0.0, 0.0], [0.0, 11.418, 0.0], [0.0, 0.0, 51.2]], "symbols": "O Zr Zr O O O O O O Zr Zr O O Zr Zr O O O O O O Zr Zr O O Zr Zr O O O O O O Zr Zr O O Zr Zr O O O O O O Zr Zr O O Zr Zr O O O O O O Zr Zr O O Zr Zr O O O O O O Zr Zr O O Zr Zr O O O O O O Zr Zr O O Zr Zr O O O O O O Zr Zr O F F F In In F F F F F F In In F F F F F F In In F F F F F F In In F F F F F F In In F F F F F F In In F F F F F F In In F F F F F F In In F F F F F F In In F F F F F F In In F F F", "substrate_atoms": 96, "positions_from_the_learned_potential_A": [[0.91, 6.38, 6.83], [2.08, 5.04, 7.64], [0.16, 10.7, 7.48], [1.18, 0.81, 6.81], [1.36, 9.08, 7.62], [3.96, 8.96, 7.79], [0.93, 3.41, 7.8], [3.45, 3.36, 7.89], [3.49, 0.03, 8.2], [2.28, 1.73, 8.24], [0.13, 7.46, 8.35], [3.49, 6.18, 8.54], [0.96, 10.99, 9.3], [2.65, 9.58, 9.22], [4.88, 3.67, 9.49], [0.99, 5.55, 9.35], [1.15, 2.08, 9.93], [3.71, 1.99, 10.15], [1.34, 8.08, 10.05], [3.89, 8.02, 10.25], [3.23, 4.45, 10.56], [2.62, 6.39, 10.59], [5.04, 0.49, 10.89], [3.32, 10.7, 10.86], [0.66, 3.89, 11.58], [2.47, 2.77, 11.66], [0.02, 8.29, 11.93], [0.74, 10.19, 11.93], [1.27, 6.56, 12.24], [3.81, 6.48, 12.4], [1.27, 1.2, 12.42], [3.81, 1.11, 12.58], [3.25, 8.91, 12.87], [2.55, 10.82, 12.89], [0.01, 4.96, 13.18], [3.25, 3.83, 13.2], [0.71, 8.34, 13.96], [2.55, 7.21, 13.98], [0.01, 1.35, 14.27], [0.71, 3.26, 14.29], [1.27, 11.06, 14.58], [3.81, 10.97, 14.74], [1.27, 5.69, 14.76], [3.81, 5.61, 14.92], [3.25, 1.98, 15.2], [2.55, 3.9, 15.23], [0.01, 9.46, 15.52], [3.25, 8.33, 15.53], [0.71, 1.41, 16.3], [2.55, 0.28, 16.32], [0.01, 5.84, 16.61], [0.71, 7.75, 16.63], [1.27, 4.13, 16.92], [3.81, 4.04, 17.08], [1.27, 10.18, 17.1], [3.81, 10.1, 17.26], [3.25, 6.47, 17.54], [2.55, 8.39, 17.57], [0.01, 2.53, 17.86], [3.25, 1.4, 17.87], [0.71, 5.9, 18.64], [2.55, 4.77, 18.66], [0.01, 10.33, 18.94], [0.71, 0.83, 18.97], [1.27, 8.62, 19.25], [3.81, 8.54, 19.42], [1.27, 3.26, 19.43], [3.81, 3.17, 19.61], [3.3, 10.98, 19.93], [2.55, 1.46, 19.92], [5.04, 6.96, 20.21], [3.24, 5.81, 20.26], [0.8, 10.45, 20.97], [2.51, 9.22, 20.96], [0.04, 3.4, 21.3], [0.73, 5.28, 21.26], [1.3, 1.77, 21.57], [3.83, 1.66, 21.75], [1.19, 7.76, 21.68], [3.71, 7.59, 21.93], [3.53, 4.16, 22.61], [2.37, 6.01, 22.4], [0.03, 0.14, 22.55], [3.5, 10.05, 22.6], [0.9, 3.58, 23.33], [2.65, 2.3, 23.45], [4.77, 8.01, 23.63], [0.85, 9.72, 23.69], [0.89, 6.43, 23.82], [3.51, 6.29, 24.14], [1.35, 0.8, 23.91], [3.84, 0.68, 24.08], [3.51, 8.86, 25.15], [2.58, 10.54, 24.4], [4.75, 4.73, 24.48], [3.5, 3.17, 25.16], [0.2, 8.47, 44.39], [2.83, 3.74, 43.14], [2.11, 6.56, 43.23], [1.1, 8.34, 42.67], [3.62, 5.46, 42.42], [4.56, 7.19, 41.92], [0.27, 4.48, 42.01], [2.76, 5.19, 40.58], [1.82, 8.06, 40.7], [0.22, 6.0, 39.34], [4.52, 3.15, 39.35], [3.65, 4.92, 38.74], [1.11, 7.78, 38.74], [1.98, 3.85, 38.12], [2.78, 6.7, 38.13], [0.3, 7.47, 36.85], [4.46, 4.61, 36.85], [2.78, 8.24, 35.56], [1.98, 5.38, 35.56], [1.11, 7.16, 34.95], [3.65, 4.31, 34.96], [4.53, 6.08, 34.34], [0.23, 3.23, 34.34], [2.84, 4.0, 33.06], [1.92, 6.85, 33.06], [0.24, 4.76, 31.78], [4.52, 7.61, 31.78], [3.65, 3.69, 31.15], [1.11, 6.54, 31.21], [2.01, 8.29, 30.55], [2.76, 5.47, 30.53], [0.34, 6.3, 29.26], [4.43, 3.47, 29.18], [2.89, 6.97, 27.73], [2.04, 4.06, 28.08], [1.2, 5.82, 27.48], [3.65, 2.98, 27.26], [4.39, 4.99, 26.76], [0.39, 7.54, 26.59], [1.43, 4.79, 25.68], [0.2, 2.76, 44.39], [2.83, 9.45, 43.14], [2.11, 0.85, 43.23], [1.1, 2.63, 42.67], [3.62, 11.17, 42.42], [4.56, 1.48, 41.92], [0.27, 10.19, 42.01], [2.76, 10.9, 40.58], [1.82, 2.35, 40.7], [0.22, 0.29, 39.34], [4.52, 8.86, 39.35], [3.65, 10.63, 38.74], [1.11, 2.07, 38.74], [1.98, 9.55, 38.12], [2.78, 0.99, 38.13], [0.3, 1.76, 36.85], [4.46, 10.32, 36.85], [2.78, 2.53, 35.56], [1.98, 11.09, 35.56], [1.11, 1.45, 34.95], [3.65, 10.01, 34.96], [4.53, 0.37, 34.34], [0.23, 8.94, 34.34], [2.84, 9.71, 33.06], [1.92, 1.14, 33.06], [0.24, 10.47, 31.78], [4.52, 1.9, 31.78], [3.66, 9.39, 31.16], [1.11, 0.84, 31.25], [1.96, 2.62, 30.61], [2.67, 11.1, 30.47], [0.13, 0.49, 29.46], [4.47, 9.05, 29.21], [2.81, 1.41, 28.31], [2.11, 9.7, 27.99], [1.22, 0.18, 27.8], [3.83, 8.75, 27.23], [4.91, 10.5, 26.79], [0.34, 1.91, 26.96], [2.51, 0.06, 26.21]], "relaxed_positions_A": [[0.91, 6.38, 6.83], [2.08, 5.04, 7.64], [0.16, 10.7, 7.48], [1.18, 0.81, 6.81], [1.36, 9.08, 7.62], [3.96, 8.96, 7.79], [0.93, 3.41, 7.8], [3.45, 3.36, 7.89], [3.49, 0.03, 8.2], [2.28, 1.73, 8.24], [0.13, 7.46, 8.35], [3.49, 6.18, 8.54], [0.96, 10.99, 9.3], [2.65, 9.58, 9.22], [4.88, 3.67, 9.49], [0.99, 5.55, 9.35], [1.15, 2.08, 9.93], [3.71, 1.99, 10.15], [1.34, 8.08, 10.05], [3.89, 8.02, 10.25], [3.23, 4.45, 10.56], [2.62, 6.39, 10.59], [5.04, 0.49, 10.89], [3.32, 10.7, 10.86], [0.66, 3.89, 11.58], [2.47, 2.77, 11.66], [0.02, 8.29, 11.93], [0.74, 10.19, 11.93], [1.27, 6.56, 12.24], [3.81, 6.48, 12.4], [1.27, 1.2, 12.42], [3.81, 1.11, 12.58], [3.25, 8.91, 12.87], [2.55, 10.82, 12.89], [0.01, 4.96, 13.18], [3.25, 3.83, 13.2], [0.71, 8.34, 13.96], [2.55, 7.21, 13.98], [0.01, 1.35, 14.27], [0.71, 3.26, 14.29], [1.27, 11.06, 14.58], [3.81, 10.97, 14.74], [1.27, 5.69, 14.76], [3.81, 5.61, 14.92], [3.25, 1.98, 15.2], [2.55, 3.9, 15.23], [0.01, 9.46, 15.52], [3.25, 8.33, 15.53], [0.71, 1.41, 16.3], [2.55, 0.28, 16.32], [0.01, 5.84, 16.61], [0.71, 7.75, 16.63], [1.27, 4.13, 16.92], [3.81, 4.04, 17.08], [1.27, 10.18, 17.1], [3.81, 10.1, 17.26], [3.25, 6.47, 17.54], [2.55, 8.39, 17.57], [0.01, 2.53, 17.86], [3.25, 1.4, 17.87], [0.71, 5.9, 18.64], [2.55, 4.77, 18.66], [0.01, 10.33, 18.94], [0.71, 0.83, 18.97], [1.27, 8.62, 19.25], [3.81, 8.54, 19.42], [1.27, 3.26, 19.43], [3.81, 3.17, 19.62], [3.31, 10.98, 19.95], [2.56, 1.46, 19.91], [5.04, 6.96, 20.19], [3.23, 5.81, 20.27], [0.8, 10.44, 20.98], [2.5, 9.22, 20.95], [0.05, 3.39, 21.29], [0.73, 5.29, 21.27], [1.31, 1.77, 21.58], [3.84, 1.67, 21.75], [1.18, 7.76, 21.69], [3.71, 7.6, 21.93], [3.54, 4.17, 22.61], [2.37, 6.01, 22.39], [0.03, 0.15, 22.55], [3.5, 10.05, 22.6], [0.92, 3.59, 23.32], [2.65, 2.29, 23.43], [4.78, 8.01, 23.61], [0.85, 9.72, 23.71], [0.9, 6.43, 23.84], [3.51, 6.29, 24.14], [1.36, 0.79, 23.92], [3.85, 0.69, 24.09], [3.52, 8.87, 25.16], [2.58, 10.54, 24.38], [4.75, 4.74, 24.45], [3.51, 3.18, 25.16], [0.2, 8.47, 44.39], [2.83, 3.74, 43.14], [2.11, 6.55, 43.23], [1.11, 8.34, 42.67], [3.62, 5.46, 42.42], [4.57, 7.19, 41.92], [0.28, 4.48, 42.01], [2.76, 5.19, 40.58], [1.82, 8.06, 40.71], [0.23, 6.0, 39.35], [4.52, 3.14, 39.35], [3.65, 4.92, 38.74], [1.11, 7.78, 38.74], [1.99, 3.84, 38.13], [2.78, 6.7, 38.13], [0.3, 7.47, 36.85], [4.47, 4.61, 36.85], [2.78, 8.23, 35.56], [1.98, 5.38, 35.57], [1.11, 7.16, 34.96], [3.66, 4.3, 34.96], [4.53, 6.08, 34.34], [0.24, 3.22, 34.34], [2.85, 3.99, 33.06], [1.92, 6.85, 33.06], [0.24, 4.76, 31.78], [4.53, 7.61, 31.78], [3.67, 3.69, 31.13], [1.11, 6.54, 31.2], [1.99, 8.31, 30.61], [2.79, 5.49, 30.58], [0.34, 6.25, 29.29], [4.43, 3.45, 29.19], [2.86, 6.98, 27.79], [2.06, 4.08, 28.14], [1.19, 5.82, 27.47], [3.63, 3.0, 27.24], [4.37, 5.01, 26.78], [0.39, 7.57, 26.66], [1.41, 4.76, 25.71], [0.2, 2.76, 44.39], [2.83, 9.45, 43.14], [2.11, 0.84, 43.23], [1.11, 2.63, 42.67], [3.62, 11.17, 42.42], [4.57, 1.48, 41.92], [0.28, 10.19, 42.01], [2.76, 10.9, 40.58], [1.82, 2.35, 40.71], [0.23, 0.29, 39.35], [4.52, 8.85, 39.35], [3.65, 10.63, 38.74], [1.11, 2.07, 38.74], [1.99, 9.55, 38.13], [2.78, 0.99, 38.13], [0.3, 1.76, 36.85], [4.47, 10.32, 36.85], [2.78, 2.52, 35.56], [1.98, 11.09, 35.57], [1.11, 1.45, 34.96], [3.66, 10.01, 34.96], [4.53, 0.37, 34.34], [0.24, 8.93, 34.34], [2.85, 9.7, 33.06], [1.92, 1.14, 33.06], [0.24, 10.47, 31.78], [4.53, 1.9, 31.78], [3.67, 9.39, 31.14], [1.12, 0.84, 31.24], [1.95, 2.64, 30.66], [2.71, 11.14, 30.53], [0.14, 0.46, 29.47], [4.46, 9.02, 29.22], [2.79, 1.45, 28.34], [2.13, 9.72, 28.1], [1.24, 0.18, 27.79], [3.79, 8.75, 27.23], [4.91, 10.48, 26.84], [0.34, 1.92, 27.02], [2.54, 0.03, 26.23]], "largest_force_eV_per_A": 0.06}, "notes_on_the_results": {"warnings": ["InF₃'s bare levels, and so the dipole, are those of its partly filled plane, and may be far from a real surface's. So may the line-up, where the crystals hardly bond.", "Alone, the slab of InF₃ has rearranged, moving an atom of F by 1.9 Å. Its bare levels are that slab's, and the work is measured against it.", "The calculated cell of InF₃ differs in shape from its measured one by over 5%, so the fit and the strains may not be the real crystal's."]}, "run_times": ["structure search with the learned potential PET-MAD and D3 (176 atoms): 790 s on 16 vCPUs (AMD EPYC).", "r²SCAN+rVV10 potentials and edges of a bulk crystal in our DFT code, 2 runs (8 to 12 atoms): 8 to 10 s each on 16 vCPUs (AMD EPYC, Intel Xeon).", "HSE06 band edges of a bulk crystal in our DFT code, 2 runs (8 to 12 atoms): 8 s each on 16 vCPUs (AMD EPYC, Intel Xeon).", "r²SCAN+rVV10 relaxation of a slab in our DFT code, 3 runs (80 to 176 atoms): 56 to 478 s each on 16 vCPUs (AMD EPYC).", "r²SCAN+rVV10 single point of a slab in our DFT code, 3 runs (80 to 176 atoms): 35 to 126 s each on 16 vCPUs (AMD EPYC, Intel Xeon)."]}